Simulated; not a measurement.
{"formula": "ScZr3P4", "space_group": "P2/c", "property": "relaxed structure and formation energy", "method": {"name": "r²SCAN", "program": "dft", "known_error": "On compounds other than oxides and halides in our tests, it missed measured formation enthalpies by 0.06 eV per atom and volumes by 1.6% on average. Its competing phases and elements may have used any of our builds. Put on one zero, their energies agreed within 0.13 meV per atom in nine of ten, but about one magnetic run in fifty ended in another state."}, "notes": ["A learned potential took the relaxation's first steps, and DFT finished it. No distortion of lower symmetry was looked for, except any that an order of spins or orbitals brings, so the crystal may be unstable against one.", "The hull is built from a list of measured and predicted phases of these elements, in the same method. Most of those were relaxed by a learned potential and then loosely by DFT, which in a few left the potential's cell as it was.", "In our tests the cohesive energies of 22 transition metals missed by 0.4 eV per atom on average, and a compound carries its elements' errors in proportion.", "The states at the Fermi level are averaged over about 0.1 eV.", "A label such as Zr1 counts that element's sites, in the structure's order.", "The formation energy is relative to hcp Sc (ferromagnetic in r²SCAN, unlike the real metal; the moments lower that metal by about 40 meV per Sc atom), ω-Zr (lower in r²SCAN than its usual form) and black P (measured enthalpies usually start from red P or else from white P, which lies higher).", "Our list of phases has no other structure of this formula, so none was compared."], "structure": {"cell": {"a": 6.486, "b": 7.485, "c": 6.474, "beta": 109.34}, "sites": [["Sc", "2e", 0, 0.1247, 0.25], ["Zr", "2e", 0, 0.6229, 0.25], ["Zr", "2f", 0.5, 0.3767, 0.25], ["Zr", "2f", 0.5, 0.8727, 0.25], ["P", "4g", 0.2485, 0.1242, 0.0008], ["P", "4g", 0.2494, 0.3734, 0.4984]], "relaxed_in": "r²SCAN", "before_relaxation": {"source": "a calculated one from the Alexandria database", "space_group": "P2/c", "cell": {"a": 6.498, "b": 7.483, "c": 6.484, "beta": 109.38}, "sites": [["Sc", "2e", 0, 0.1244, 0.25], ["Zr", "2e", 0, 0.6234, 0.25], ["Zr", "2f", 0.5, 0.3761, 0.25], ["Zr", "2f", 0.5, 0.8736, 0.25], ["P", "4g", 0.2476, 0.1239, 0.0009], ["P", "4g", 0.2492, 0.373, 0.4981]]}}, "values": {"formation_energy_eV_per_atom": -1.575, "energy_above_hull_meV_per_atom": 22, "cohesive_energy_eV_per_atom": 5.91, "band_gap_eV": 0.0, "states_at_fermi_level_per_eV_per_atom": 0.39, "unenhanced_sommerfeld_coefficient_mJ_per_K2_per_mol_of_atoms": 0.93, "density_g_per_cm3": 4.96, "volume_Å3_per_atom": 18.54, "magnetic_order": "none", "dimensions_of_bonding": 3, "is_polar": false, "nearest_neighbours_Å": {"Sc–P": 2.63, "Zr–P": 2.63}, "neighbours": {"Sc": "6 P (2 at 2.63 and 4 at 2.64 Å), 10 Zr (1 at 3.73, 8 at 3.75 and 1 at 3.76 Å) and 2 Sc at 3.74 Å [ScP₆ octahedron]", "Zr1": "6 P (2 at 2.64, 2 at 2.65 and 2 at 2.66 Å), 8 Zr at 3.72 to 3.75 Å and 4 Sc (1 at 3.73, 2 at 3.75 and 1 at 3.76 Å) [ZrP₆ octahedron]", "Zr2": "6 P (2 at 2.64, 2 at 2.65 and 2 at 2.66 Å), 10 Zr at 3.71 to 3.77 Å and 2 Sc at 3.75 Å [ZrP₆ octahedron]", "Zr3": "6 P (2 at 2.63 and 4 at 2.66 Å), 8 Zr at 3.71 to 3.77 Å and 4 Sc at 3.75 Å [ZrP₆ octahedron]", "P1": "2 Sc at 2.63 and 2.64 Å and 4 Zr at 2.66 Å", "P2": "5 Zr (1 at 2.63, 2 at 2.64 and 2 at 2.65 Å) and 1 Sc at 2.64 Å"}, "lowest_mixture_of_other_formulas": [{"formula": "ZrP", "space_group": "P6_3/mmc", "share_of_atoms": 0.625, "formation_energy_eV_per_atom": -1.557, "structure_is_from": "the Materials Project"}, {"formula": "Sc2ZrP3", "space_group": "Pnma", "share_of_atoms": 0.375, "formation_energy_eV_per_atom": -1.663, "structure_is_from": "Alexandria"}], "energy_above_that_mixture_meV_per_atom": 22}, "notes_on_the_results": {"notes": ["Through its 6 P, Sc shares edges with 2 Sc and 10 Zr, and corners with 6 Zr. Through its 6 P, Zr1 shares edges with 4 Sc and 8 Zr, and corners with 6 Zr (Zr–P–Zr 179°). Through its 6 P, Zr2 shares edges with 2 Sc and 10 Zr, and corners with 4 Sc and 2 Zr (Zr–P–Zr 179°). Through its 6 P, Zr3 shares edges with 4 Sc and 8 Zr, and corners with 2 Sc and 4 Zr (Zr–P–Zr 179°).", "No lower state came from starting with parallel spins."]}, "run_times": {"relaxation_and_ground_state": ["The learned potential PET-MAD, first guess at the structure, which DFT may not use (16 atoms): 13 s on 4 vCPUs (AMD EPYC).", "r²SCAN single point (16 atoms, 36 k-points, spin-polarised): 20 s on 4 vCPUs (AMD EPYC).", "r²SCAN single point, 4 runs (16 atoms): from 7 s (120 k-points, light settings) to 13 s (120 k-points, spin-polarised, light settings) on 16 vCPUs (AMD EPYC), summing to 44 s.", "r²SCAN relaxation, 2 runs (16 atoms, 4 steps): 15 s (128 k-points) and 21 s (300 k-points) on 16 vCPUs (AMD EPYC).", "r²SCAN single point with band energies (16 atoms, 144 k-points, bands at 232 k-points): 23 s on 16 vCPUs (AMD EPYC).", "Together these used 30 vCPU-minutes."]}}